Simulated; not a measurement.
{"formula": "LaScPt2Al", "space_group": "I-4m2", "property": "orbital make-up of the electronic states", "method": {"name": "r²SCAN, with Löwdin's projections of the states", "program": "our DFT code", "known_error": "In our tests on 61 crystals, our DFT code and VASP agreed within 0.05 eV on a centre and 1 point on a share nine times in ten, but another choice of orbitals often changes a share by 10 to 60% of itself, and typically moves a centre by 0.1 eV, or by 0.3 for an early metal's d and 0.7 for a metal's p."}, "notes": ["Our DFT code projects the states on free atoms' orbitals, made orthogonal by Löwdin's method, and our own script averages over energy, so counts and shares are approximate.", "A shell's centre is the mean energy of the middle 80% of its filled states, over all its element's atoms, and its marks are the means around their 10% and 90% points. Its count includes its share of the bonds, so a formally empty shell has one too.", "Energies are from the Fermi level, and states are counted down to −12 eV, or −17 for La 5d, Sc 3d and Al 3p. A shell may have gaps between its marks, so its centre is a mean and needn't be a level. Weight in a distant band can pull a mark far out, and the centre too.", "Densities of states are of both spins, and are converged to about 5%, except beside narrow peaks and in dips. Those at the Fermi level are averaged over about 0.1 eV, so beside a steep edge they take in its tail.", "The rest of the states lies in shells that aren't named, such as most elements' outer s, or in no orbital, as between the atoms. Most metals' empty p shells aren't projected on, so their neighbours' counts and shares take in part of that weight.", "The d shells of La and Sc are wide enough to take in part of the neighbours' states, so their weight in the filled states and at the Fermi level can be too high.", "The f shell of La is empty in the free atom, so its count is mixed in from other states, and its weight in the filled states and at the Fermi level depends much on the projection.", "These states are calculated without spin–orbit coupling, which would split Pt 5d."], "structure": {"cell": {"a": 4.211, "c": 11.931}, "sites": [["La", "2a", 0, 0, 0], ["Sc", "2c", 0, 0.5, 0.25], ["Pt", "4e", 0, 0, 0.3848], ["Al", "2d", 0, 0.5, 0.75]], "relaxed_in": "r²SCAN", "starting_structure": "a calculated one from the Alexandria database"}, "values": {"filled_shells": {"La 5d": {"electrons_per_atom": 2.0, "centre_eV": -2.64, "lower_mark_eV": -5.5, "upper_mark_eV": -0.3}, "La 4f": {"electrons_per_atom": 0.2, "centre_eV": -2.18, "lower_mark_eV": -4.5, "upper_mark_eV": -0.2}, "Sc 3d": {"electrons_per_atom": 1.8, "centre_eV": -2.69, "lower_mark_eV": -5.1, "upper_mark_eV": -0.2}, "Pt 5d": {"electrons_per_atom": 9.0, "centre_eV": -3.85, "lower_mark_eV": -4.8, "upper_mark_eV": -2.7}, "Al 3p": {"electrons_per_atom": 2.3, "centre_eV": -3.08, "lower_mark_eV": -5.5, "upper_mark_eV": -0.4}}, "states_at_the_fermi_level_per_eV_per_atom": 0.83, "mean_states_per_eV_per_atom_in_ranges_from_the_fermi_level": {"−1.5 to 0 eV": 0.48, "−0.3 to 0 eV": 0.69, "0 to 0.3 eV": 0.89, "0 to 1.5 eV": 0.83}, "shares_at_the_fermi_level_percent": {"La 5d": 25, "Sc 3d": 24, "Al 3p": 19, "Pt 5d": 12, "La 4f": 3, "the rest": 17}, "states_at_the_fermi_level_per_eV_per_atom_of_its_element": {"La 5d": 1.04, "La 4f": 0.13, "Sc 3d": 1.01, "Pt 5d": 0.25, "Al 3p": 0.78}}, "ground_state": {"method": "r²SCAN", "program": "our DFT code", "energy_above_hull_meV_per_atom": 65, "magnetic_order": "none"}, "notes_on_the_results": {"notes": ["Within 1.5 eV of the Fermi level the density of states, per eV and atom and averaged over about 0.1 eV, is highest (1.21) at +1.40 eV. Within 1.5 eV of the Fermi level it is lowest (0.23) at −1.30 eV."]}, "run_times": {"this_property": ["Our DFT code, r²SCAN single point with density of states (5 atoms, 9×9×9 k-mesh, 17×17×17 k-mesh for the density of states): 18 s on 16 vCPUs (AMD EPYC)."]}}